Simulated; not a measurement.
{"formula": "Ga3PSe3", "space_group": "Pmn2_1", "property": "Bader charges", "method": {"name": "r²SCAN, with Bader's analysis of the density", "program": "our DFT code", "known_error": "In our tests on over 100 crystals, our DFT code's and VASP's mean charges of an element differed by 0.01 e in the median, and by about 0.3 e at most, in perchlorates, where our DFT code's match a calculation with all the electrons."}, "notes": ["Sites are numbered by element in the order of the structure's list, and are given only where an element's atoms differ by 0.05 e or more.", "A Bader charge is not an oxidation state: in a salt it's usually smaller, and in an alloy it also counts how the atoms share the space.", "Our own script averages the atoms' charges, and gives any maximum of the density on a bond between two like atoms of a non-metal or metalloid to those atoms.", "The remaining notes are on the crystal's structure and ground state.", "The gap in r²SCAN is typically 20 to 30% too narrow, by our tests."], "values": {"mean_charges_e": {"Ga": 1.02, "P": -0.9, "Se": -0.72}, "charges_of_unlike_sites_e": {"Ga1": 0.95, "Ga2": 1.07, "Ga3": 1.03}, "mean_basin_volumes_Å3": {"Ga": 14.8, "P": 26.1, "Se": 31.9}}, "structure": {"cell": {"a": 3.86, "b": 15.504, "c": 5.553}, "sites": [["Ga", "2a", 0, 0.0587, 0], ["Ga", "2a", 0, 0.5683, 0.0077], ["Ga", "2a", 0, 0.8108, 0.0114], ["P", "2a", 0, 0.9368, 0.2537], ["Se", "2a", 0, 0.1916, 0.2349], ["Se", "2a", 0, 0.4329, 0.2329], ["Se", "2a", 0, 0.6889, 0.2604]], "relaxed_in": "r²SCAN", "starting_structure": "a calculated one, made by putting other elements into a structure from the Materials Project or the Crystallography Open Database and relaxing it with the learned potential PET-OMat"}, "ground_state": {"method": "r²SCAN", "program": "our DFT code", "energy_above_hull_meV_per_atom": 6, "magnetic_order": "none"}, "run_times": {"this_property": ["Our DFT code, r²SCAN single point with Bader charges (14 atoms, 120 k-points): 63 s on 4 vCPUs (AMD EPYC)."]}}